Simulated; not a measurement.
{"formula": "RbCuAsCl6", "space_group": "C2", "property": "effective masses", "method": {"name": "r²SCAN+rVV10 without spin–orbit coupling or phonons, as the bare bands' conductivity masses, averaged over each edge's carriers at 300 K", "program": "The DFT code and BoltzTraP2 26.3.1"}, "notes": ["A carrier's mass is the harmonic mean over directions.", "The distance to the next band is the least at one k-point, among the states within 0.1 eV of the edge.", "A density-of-states mass is that of one band with both spins which would hold as many carriers.", "The moments are held in their order, which a real crystal may have lost at 300 K. Another order, even of nearly the same energy, can halve or double a heavy mass.", "Values are capped at 50 mₑ. A heavier mass is only rough, and the interpolation's noise can make it far too light.", "Coordinates of k are in the reciprocal axes of the conventional cell.", "The remaining notes are on the crystal's structure and ground state.", "r²SCAN binds monovalent Cu in halides too weakly against divalent Cu and the metal, by 0.3 to 0.5 eV for each Cu atom in our tests against measurement. So it makes the real CuCl, CuBr and CuI unstable, and halides with less Cu too stable.", "Without a U, the gap in r²SCAN+rVV10 of a compound with moments on an open d shell can be several times too narrow.", "r²SCAN+rVV10 can choose the wrong magnetic order, or give one to a crystal that really has none."], "caution": "Some of these results are doubtful; see the notes after them.", "structure": {"cell": {"a": 6.545, "b": 11.182, "c": 6.98, "beta": 90.59}, "sites": [["Rb", "2a", 0, 0, 0], ["Cu", "2b", 0, 0.3201, 0.5], ["As", "2b", 0, 0.6705, 0.5], ["Cl", "4c", 0.1424, 0.5216, 0.3135], ["Cl", "4c", 0.2, 0.2037, 0.2765], ["Cl", "4c", 0.2349, 0.8275, 0.2964]], "relaxed_in": "r²SCAN+rVV10", "starting_structure": "a calculated one from the Alexandria database"}, "values": {"electron_mass_mₑ": 10, "electron_masses_by_direction_mₑ": {"at 23° from [101]": 5.9, "at 19° from [10−1]": 11, "along b": 27}, "electron_density_of_states_mass_mₑ": 6.3, "effective_density_of_conduction_states_at_300_K_per_cm3": 3.9e+20, "conduction_bottom_at": "near k = (0.44, 0, 0.38)", "distance_to_the_next_conduction_band_of_its_spin_eV": 2.72, "distance_to_the_conduction_bottom_of_the_other_spin_eV": 2.78, "hole_mass_mₑ": 13, "hole_masses_by_direction_mₑ": {"along a": 5.3, "along c": 34, "along b": "over 50"}, "hole_density_of_states_mass_mₑ": 9.5, "effective_density_of_valence_states_at_300_K_per_cm3": 7.3e+20, "valence_top_at": "near k = (0.51, 0, −0.3)", "distance_to_the_next_valence_band_of_its_spin_eV": 0.03, "distance_to_the_valence_top_of_the_other_spin_eV": 0.08}, "ground_state": {"method": "r²SCAN+rVV10", "program": "dft", "energy_above_hull_meV_per_atom": 86, "magnetic_order": "ferromagnetic", "kind_of_order_is_decided_in_this_method": false}, "notes_on_the_results": {"notes": ["Holes, whose edge lies at a point near k = (0.51, 0, −0.3): 5.28 mₑ along a, 33.6 along c and 84 along b, with a harmonic mean of 13.0. Their density-of-states mass, that of one band with both spins which would hold as many carriers as all their valleys do, is 9.48 mₑ. At the edge's own wavevector, the next band of its spin lies 0.18 eV lower. Among the states within 0.1 eV of the edge, that vertical distance falls to about 0.03 eV. The other spin's edge lies about 0.08 eV lower.", "The gap of these bands, 0.93 eV, is well under HSE06's, 2.18, but HSE06 can overstate the gaps of such compounds, so either may be the nearer.", "The remaining notes are on the crystal's structure and ground state.", "The crystal's relaxation moved far from the starting structure.", "The magnetic order is undecided, since the lowest states are too close to rank with confidence."], "on_the_method": {"known_error": "We have no test on magnets or on bands as narrow as its electrons' and holes', whose masses depend strongly on the functional, and whose real carriers often hop as small polarons."}}, "run_times": {"this_property": ["r²SCAN+rVV10 single point with band energies, 6 runs (9 atoms, 192 k-points, spin-polarised): from 14 s (bands at 1 k-point) to 88 s (bands at 295 k-points) on 16 vCPUs, summing to 3.6 min.", "BoltzTraP2, band interpolation and Boltzmann transport (9 atoms, 6 bands, 341 irreducible k-points): 5 s on 4 vCPUs (Intel Xeon).", "Together these used 58 vCPU-minutes."]}}